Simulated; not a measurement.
{"formula": "Hf8CoAu2", "space_group": "C2/m", "property": "magnetic ground state among collinear orders", "method": {"name": "r²SCAN", "program": "dft", "known_error": "On metals of V to Ni other than oxides and halides in our tests, it told rightly whether a magnet has a net moment or is an antiferromagnet in 82 of 96, made strong magnets' net moments 14% too large on average, and gave moments to 13 of 22 that have no magnetic order. Its competing phases and elements may have used any of our builds. Put on one zero, their energies agreed within 0.13 meV per atom in nine of ten, but about one magnetic run in fifty ended in another state."}, "notes": ["The moments are spins alone, and a site's is that within a sphere whose radius is about 0.4 of its atom's shortest bond.", "A label such as Hf4 counts that element's sites, in the structure's order.", "The values with spin–orbit coupling rest on a further run, with no atom moved and the spins started along c. All the others leave it out.", "r²SCAN puts the magnetic metals Cr, Fe and Co too low in energy beside many of their compounds, so one that has been made can seem unstable, most of all where that element is among its competing phases.", "Plain r²SCAN's moments in the antiferromagnetic metals that we tested were about right where the measured ones are large, but 1 to 2 μB too high where those are about 2 μB or less. Plain r²SCAN also gives moments, small or large, to many metals that have no magnetic order."], "caution": "Some of these results are doubtful; see the notes after them.", "structure": {"cell": {"a": 15.818, "b": 4.684, "c": 6.007, "beta": 94.58}, "sites": [["Hf", "4i", 0.088, 0, 0.43], ["Hf", "4i", 0.1669, 0, 0.9024], ["Hf", "4i", 0.293, 0, 0.4073], ["Hf", "4i", 0.4687, 0, 0.2535], ["Co", "2a", 0, 0, 0], ["Au", "4i", 0.3431, 0, 0.8601]], "relaxed_in": "r²SCAN", "starting_structure": "a calculated one from the Alexandria database"}, "values": {"magnetic_order": "antiferromagnetic", "kind_of_order_is_decided_in_this_method": true, "net_moment_μB_per_formula_unit": 0.0, "site_moments_μB": {"Hf4": [0.03, -0.03], "Co": [1.64, -1.64]}, "with_spin_orbit": {"sizes_of_spin_moments_μB": {"Co": 1.65}}, "without_it_on_the_same_k_points": {"sizes_of_spin_moments_μB": {"Co": 1.64}}, "list_of_orders": [{"order": "the ground state's order (spins opposed in none of the Co–Co pairs at 4.68 Å, none at 6.01 Å and all at 8.25 Å)", "energy_meV_per_magnetic_atom": -7.3}, {"order": "spins opposed in none of the Co–Co pairs at 4.68 Å, all at 6.01 Å and all at 8.25 Å", "energy_meV_per_magnetic_atom": -0.2}, {"order": "parallel spins", "energy_meV_per_magnetic_atom": 0}, {"order": "spins opposed in all of the Co–Co pairs at 4.68 Å, all at 6.01 Å and half at 8.25 Å", "energy_meV_per_magnetic_atom": 4.0}]}, "ground_state": {"method": "r²SCAN", "program": "dft", "energy_above_hull_meV_per_atom": 69}, "notes_on_the_results": {"notes": ["By their coarse meshes of k-points, the list's energies can be several meV off.", "Spins are parallel out to 7.62 Å, and opposed in all of the Co–Co pairs at 8.25 Å and in none at 9.37 Å. The spins form alternating (100) layers, 7.9 Å apart.", "This is the lowest state found from seven collinear starts. The list's distances and energies, per Co, are from rougher runs with fewer k-points, on the structure relaxed from parallel spins. With the full k-points, and relaxed only where that promised a gain, this state lies 7.0 meV per Co below parallel spins. Relaxing this order promised next to no gain, so its structure is the one to which the parallel start relaxed. The list leaves out further states, from +5.1 up."]}}